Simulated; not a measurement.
{"series": "Hf through sheets with one chalcogen vacancy in the upper face", "what_changes": "the sheet", "about": "These values are gathered from the members' own records, and the series may have further members that aren't given here. A pair of members is compared in the methods that have both. The methods disagree on it if two put it in opposite orders, each by more than any stated margin, and it's otherwise too close to tell if one is within that margin. Signs are counted likewise. A percentage is null where the mean size is within the margin. Agreement between methods doesn't show that they're right.", "quantities": [{"quantity": "the barrier for one neutral atom to pass through, from where it lands on the upper face (0 where it falls into the opening; a low one can hide a deep trap, as it leaves out the energy to get away), in eV", "methods_and_checks": ["Plane-wave PAW DFT in our DFT code, on a neutral, free-standing sheet. r²SCAN+rVV10 (in TaS₂ and NbS₂, rev-vdW-DF2) relaxed the minima and paths, which the learned potential PET-MAD-S 1.6 proposed, and the other functionals are single points at its structures. The barriers are unchecked, as we found no measured one for a metal's passage through a known opening. Against related measurements, mostly on supported sheets or bulk crystals, r²SCAN+rVV10 missed two of our marks. Taking a top under the free atom's energy plus 0.3 eV as passable, it gave 4 of 5 reported outcomes (3 of them inferred with DFT's help), but not the only one that was blocked, Au at bilayer silica. For K on graphene it gave a binding 46% (0.46 eV) stronger, and a height just over 7% lower, than those on graphite, against marks of 25% and 7%. It met our marks on 6 bond lengths in graphene's holes (1.2% off on average; 4 are EXAFS fits of N-doped carbon powders) and on adatoms' sites and magnetism (5 of 6 right, but not Co's site). The search can miss a lower path or minimum. A second one, with other random starts and twice the effort, moved 5 of 58 random cases' barriers by over 0.1 eV: one down by 0.4 eV (53%), and four up by 8 to 14%. Another learned potential led DFT to a barrier over 0.1 eV lower in 2 of 27 (by 4 to 5%), and to such a deeper minimum in 1 of 28 (by 7% of its binding). Cells about twice as large moved 10 barriers by 0.05 eV on average (1.5% of their mean, but 45% of the smallest), and their binding energies by up to 7%, though the cases that depend most on the k-mesh weren't among them. In 4 cases VASP, on the same structures, differed by up to 0.02 eV in the barrier (at most 8%) and up to 0.13 eV in the binding energy (29% of that one)."], "members": [{"member": "monolayer 1H-MoSe₂", "note": "On the way from below the atom meets a trap, out of which it has to climb about 1.6 eV in r²SCAN+rVV10, more than the barrier from that side. The highest hop stays outside the sheet, on one face, so the crossing itself is easier than the barrier. A negative barrier means that those single points put the top's structure under the landing's, so that they show no barrier at that structure. In r²SCAN+rVV10 the cell's moment is 0 μB at the upper landing and 2 at the top, so the barrier assumes that the spin changes freely on the way. In r²SCAN+rVV10 the opening holds the atom 4.6 eV more tightly than the perfect sheet does, so getting away costs more than passing.", "r²SCAN+rVV10": 4.17, "HSE06+rVV10": 4.26, "rev-vdW-DF2": 4.24, "RPBE": 4.07}, {"member": "monolayer 1H-MoS₂", "note": "On the way from below the atom meets a trap, out of which it has to climb about 2.0 eV in r²SCAN+rVV10, more than the barrier from that side.", "r²SCAN+rVV10": 5.08, "HSE06+rVV10": 5.31, "rev-vdW-DF2": 4.99, "RPBE": 4.78}, {"member": "monolayer 1H-MoTe₂", "note": "In r²SCAN+rVV10 the cell's moment is 0 μB at the upper landing and 2 at the top, so the barrier assumes that the spin changes freely on the way. In r²SCAN+rVV10 the opening holds the atom 5.0 eV more tightly than the perfect sheet does, so getting away costs more than passing.", "r²SCAN+rVV10": 2.21, "HSE06+rVV10": 1.6, "rev-vdW-DF2": 2.47, "RPBE": 2.5}, {"member": "monolayer 1H-NbS₂", "RPBE": 1.79}, {"member": "monolayer 1H-TaS₂", "rev-vdW-DF2": 2.3, "r²SCAN+rVV10": 2.09, "RPBE": 2.13}, {"member": "monolayer 1H-WSe₂", "note": "On the way from below the atom meets a trap, out of which it has to climb about 3.2 eV in r²SCAN+rVV10, more than the barrier from that side. In r²SCAN+rVV10 the cell's moment is 0 μB at the upper landing and 2 at the top, so the barrier assumes that the spin changes freely on the way. In r²SCAN+rVV10 the opening holds the atom 4.8 eV more tightly than the perfect sheet does, so getting away costs more than passing.", "r²SCAN+rVV10": 4.54, "HSE06+rVV10": 4.86, "rev-vdW-DF2": 4.47, "RPBE": 4.3}, {"member": "monolayer 1H-WS₂", "r²SCAN+rVV10": 6.38, "HSE06+rVV10": 6.33, "rev-vdW-DF2": 6.41, "RPBE": 6.59}, {"member": "monolayer 1T-HfSe₂", "note": "A trap lies on the path, out of which the atom has to climb about 1.6 eV in r²SCAN+rVV10, more than the barrier from above. The finer k-mesh moved r²SCAN+rVV10's barrier from 1.34 to 1.79 eV, so it probably depends on the cell's size too.", "r²SCAN+rVV10": 1.79, "HSE06+rVV10": 1.78, "rev-vdW-DF2": 1.47, "RPBE": 1.62}, {"member": "monolayer 1T-HfS₂", "r²SCAN+rVV10": 2.34, "HSE06+rVV10": 2.44, "rev-vdW-DF2": 2.13, "RPBE": 2.2}, {"member": "monolayer 1T-PtSe₂", "note": "On the way from below the atom meets a trap, out of which it has to climb about 1.0 eV in r²SCAN+rVV10, more than the barrier from that side. The finer k-mesh moved r²SCAN+rVV10's barrier from 3.30 to 3.63 eV, so it probably depends on the cell's size too.", "r²SCAN+rVV10": 3.63, "HSE06+rVV10": 3.81, "rev-vdW-DF2": 3.16, "RPBE": 2.93}, {"member": "monolayer 1T-PtS₂", "note": "A trap lies on the path, out of which the atom has to climb about 3.8 eV in r²SCAN+rVV10, more than the barrier from above. On the way from below the atom meets a trap, out of which it has to climb about 2.6 eV in r²SCAN+rVV10, more than the barrier from that side. In r²SCAN+rVV10 the cell's moment is 0 μB at the upper landing and 2 at the top, so the barrier assumes that the spin changes freely on the way.", "r²SCAN+rVV10": 2.88, "HSE06+rVV10": 3.07, "rev-vdW-DF2": 2.54, "RPBE": 2.32}, {"member": "monolayer 1T-SnS₂", "note": "A trap lies on the path, out of which the atom has to climb about 3.3 eV in r²SCAN+rVV10, more than the barrier from above. On the way from below the atom meets a trap, out of which it has to climb about 4.0 eV in r²SCAN+rVV10, more than the barrier from that side. The highest hop stays outside the sheet, on one face, so the crossing itself is easier than the barrier. The finer k-mesh moved r²SCAN+rVV10's barrier from 0.49 to 0.68 eV, so it probably depends on the cell's size too.", "r²SCAN+rVV10": 0.68, "HSE06+rVV10": 0.77, "rev-vdW-DF2": 0.54, "RPBE": 0.55}, {"member": "monolayer 1T-TiS₂", "note": "A trap lies on the path, out of which the atom has to climb about 1.2 eV in r²SCAN+rVV10, more than the barrier from above. On the way from below the atom meets a trap, out of which it has to climb about 1.2 eV in r²SCAN+rVV10, more than the barrier from that side. At the landing from above the guest has pulled one of the sheet's atoms from its place, so the opening has changed.", "r²SCAN+rVV10": 0.89, "HSE06+rVV10": 0.85, "rev-vdW-DF2": 0.75, "RPBE": 0.85}, {"member": "monolayer 1T-ZrS₂", "note": "A trap lies on the path, out of which the atom has to climb about 1.2 eV in r²SCAN+rVV10, more than the barrier from above. In r²SCAN+rVV10 the cell's moment is 0 μB at the upper landing and 2 at the top, so the barrier assumes that the spin changes freely on the way. The finer k-mesh moved r²SCAN+rVV10's barrier from 0.97 to 1.30 eV, so it probably depends on the cell's size too.", "r²SCAN+rVV10": 1.3, "HSE06+rVV10": 1.35, "rev-vdW-DF2": 1.11, "RPBE": 1.06}, {"member": "monolayer GaS", "note": "A trap lies on the path, out of which the atom has to climb about 3.9 eV in r²SCAN+rVV10, more than the barrier from above. On the way from below the atom meets a trap, out of which it has to climb about 2.4 eV in r²SCAN+rVV10, more than the barrier from that side. In r²SCAN+rVV10 the cell's moment is 0 μB at the upper landing and 2 at the top, so the barrier assumes that the spin changes freely on the way. In r²SCAN+rVV10 the opening holds the atom 4.1 eV more tightly than the perfect sheet does, so getting away costs more than passing.", "r²SCAN+rVV10": 2.17, "HSE06+rVV10": 2.25, "rev-vdW-DF2": 2.07, "RPBE": 2.04}, {"member": "monolayer GaSe", "note": "A trap lies on the path, out of which the atom has to climb about 3.0 eV in r²SCAN+rVV10, more than the barrier from above. On the way from below the atom meets a trap, out of which it has to climb about 1.5 eV in r²SCAN+rVV10, more than the barrier from that side. The highest hop stays outside the sheet, on one face, so the crossing itself is easier than the barrier. In r²SCAN+rVV10 the cell's moment is 0 μB at the upper landing and 2 at the top, so the barrier assumes that the spin changes freely on the way. In r²SCAN+rVV10 the opening holds the atom 3.9 eV more tightly than the perfect sheet does, so getting away costs more than passing.", "r²SCAN+rVV10": 2.27, "HSE06+rVV10": 2.34, "rev-vdW-DF2": 2.15, "RPBE": 2.16}, {"member": "monolayer InSe", "note": "A trap lies on the path, out of which the atom has to climb about 1.0 eV in r²SCAN+rVV10, more than the barrier from above. The highest hop stays outside the sheet, on one face, so the crossing itself is easier than the barrier. The finer k-mesh moved r²SCAN+rVV10's barrier from 0.31 to 0.38 eV, so it probably depends on the cell's size too. At the landing from below the guest has pulled one of the sheet's atoms from its place, so the opening has changed.", "r²SCAN+rVV10": 0.38, "HSE06+rVV10": 0.48, "rev-vdW-DF2": 0.29, "RPBE": 0.28}]}, {"quantity": "the atom's binding energy in the deepest minimum that was found at the opening with the sheet's atoms in their places, from the free atom (positive where it binds), in eV", "methods_and_checks": ["Plane-wave PAW DFT in our DFT code, on a neutral, free-standing sheet. r²SCAN+rVV10 (in TaS₂ and NbS₂, rev-vdW-DF2) relaxed the minima and paths, which the learned potential PET-MAD-S 1.6 proposed, and the other functionals are single points at its structures. The barriers are unchecked, as we found no measured one for a metal's passage through a known opening. Against related measurements, mostly on supported sheets or bulk crystals, r²SCAN+rVV10 missed two of our marks. Taking a top under the free atom's energy plus 0.3 eV as passable, it gave 4 of 5 reported outcomes (3 of them inferred with DFT's help), but not the only one that was blocked, Au at bilayer silica. For K on graphene it gave a binding 46% (0.46 eV) stronger, and a height just over 7% lower, than those on graphite, against marks of 25% and 7%. It met our marks on 6 bond lengths in graphene's holes (1.2% off on average; 4 are EXAFS fits of N-doped carbon powders) and on adatoms' sites and magnetism (5 of 6 right, but not Co's site). The search can miss a lower path or minimum. A second one, with other random starts and twice the effort, moved 5 of 58 random cases' barriers by over 0.1 eV: one down by 0.4 eV (53%), and four up by 8 to 14%. Another learned potential led DFT to a barrier over 0.1 eV lower in 2 of 27 (by 4 to 5%), and to such a deeper minimum in 1 of 28 (by 7% of its binding). Cells about twice as large moved 10 barriers by 0.05 eV on average (1.5% of their mean, but 45% of the smallest), and their binding energies by up to 7%, though the cases that depend most on the k-mesh weren't among them. In 4 cases VASP, on the same structures, differed by up to 0.02 eV in the barrier (at most 8%) and up to 0.13 eV in the binding energy (29% of that one)."], "members": [{"member": "monolayer 1H-MoSe₂", "r²SCAN+rVV10": 6.9, "HSE06+rVV10": 7.21, "rev-vdW-DF2": 6.64, "RPBE": 5.77}, {"member": "monolayer 1H-MoS₂", "r²SCAN+rVV10": 6.86, "HSE06+rVV10": 7.15, "rev-vdW-DF2": 6.61, "RPBE": 5.73}, {"member": "monolayer 1H-MoTe₂", "r²SCAN+rVV10": 7.16, "HSE06+rVV10": 7.52, "rev-vdW-DF2": 6.93, "RPBE": 6.09}, {"member": "monolayer 1H-NbS₂", "note": "In rev-vdW-DF2 a minimum away from the opening lies 0.06 eV deeper.", "rev-vdW-DF2": 6.97, "r²SCAN+rVV10": 7.22, "RPBE": 6.28}, {"member": "monolayer 1H-TaS₂", "rev-vdW-DF2": 6.58, "r²SCAN+rVV10": 6.59, "RPBE": 5.87}, {"member": "monolayer 1H-WSe₂", "r²SCAN+rVV10": 6.54, "HSE06+rVV10": 6.74, "rev-vdW-DF2": 6.26, "RPBE": 5.37}, {"member": "monolayer 1H-WS₂", "r²SCAN+rVV10": 6.4, "HSE06+rVV10": 6.59, "rev-vdW-DF2": 6.14, "RPBE": 5.24}, {"member": "monolayer 1T-HfSe₂", "note": "In r²SCAN+rVV10 a minimum away from the opening lies 0.13 eV deeper. The finer k-mesh moved r²SCAN+rVV10's barrier from 1.34 to 1.79 eV, so it probably depends on the cell's size too.", "r²SCAN+rVV10": 4.89, "HSE06+rVV10": 5.01, "rev-vdW-DF2": 4.8, "RPBE": 4.15}, {"member": "monolayer 1T-HfS₂", "note": "In r²SCAN+rVV10 a minimum away from the opening lies 0.11 eV deeper.", "r²SCAN+rVV10": 5.39, "HSE06+rVV10": 5.52, "rev-vdW-DF2": 5.29, "RPBE": 4.61}, {"member": "monolayer 1T-PtSe₂", "note": "In r²SCAN+rVV10 a minimum with an atom of the sheet out of its place lies 1.58 eV deeper. The finer k-mesh moved r²SCAN+rVV10's barrier from 3.30 to 3.63 eV, so it probably depends on the cell's size too.", "r²SCAN+rVV10": 7.89, "HSE06+rVV10": 7.99, "rev-vdW-DF2": 7.39, "RPBE": 6.44}, {"member": "monolayer 1T-PtS₂", "note": "In r²SCAN+rVV10 a minimum with an atom of the sheet out of its place lies 1.74 eV deeper. In r²SCAN+rVV10 a minimum away from the opening lies 0.09 eV deeper. In its deepest minimum the guest has taken the site of one Pt, which it has pushed 2.1 Å away. That minimum still counts, as that atom keeps at least half of its bonds.", "r²SCAN+rVV10": 8.28, "HSE06+rVV10": 8.29, "rev-vdW-DF2": 7.92, "RPBE": 7.19}, {"member": "monolayer 1T-SnS₂", "note": "In r²SCAN+rVV10 a minimum with an atom of the sheet out of its place lies 1.06 eV deeper. The finer k-mesh moved r²SCAN+rVV10's barrier from 0.49 to 0.68 eV, so it probably depends on the cell's size too.", "r²SCAN+rVV10": 9.37, "HSE06+rVV10": 9.44, "rev-vdW-DF2": 9.03, "RPBE": 8.24}, {"member": "monolayer 1T-TiS₂", "note": "At the landing from above the guest has pulled one of the sheet's atoms from its place, so the opening has changed.", "r²SCAN+rVV10": 6.54, "HSE06+rVV10": 6.41, "rev-vdW-DF2": 6.42, "RPBE": 5.8}, {"member": "monolayer 1T-ZrS₂", "note": "In r²SCAN+rVV10 a minimum with an atom of the sheet out of its place lies 0.71 eV deeper. In r²SCAN+rVV10 a minimum away from the opening lies 0.4 eV deeper. The finer k-mesh moved r²SCAN+rVV10's barrier from 0.97 to 1.30 eV, so it probably depends on the cell's size too.", "r²SCAN+rVV10": 5.82, "HSE06+rVV10": 5.91, "rev-vdW-DF2": 5.71, "RPBE": 5.03}, {"member": "monolayer GaS", "note": "In r²SCAN+rVV10 a minimum with an atom of the sheet out of its place lies 1.13 eV deeper.", "r²SCAN+rVV10": 5.26, "HSE06+rVV10": 5.2, "rev-vdW-DF2": 5.1, "RPBE": 4.38}, {"member": "monolayer GaSe", "HSE06+rVV10": 5.02, "rev-vdW-DF2": 4.83, "RPBE": 3.93}, {"member": "monolayer InSe", "note": "In r²SCAN+rVV10 a minimum with an atom of the sheet out of its place lies 0.46 eV deeper. The finer k-mesh moved r²SCAN+rVV10's barrier from 0.31 to 0.38 eV, so it probably depends on the cell's size too. At the landing from below the guest has pulled one of the sheet's atoms from its place, so the opening has changed.", "r²SCAN+rVV10": 5.57, "HSE06+rVV10": 5.6, "rev-vdW-DF2": 5.38, "RPBE": 4.72}]}]}